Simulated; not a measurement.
{"subject": "Diffusion of one Rh adatom on one layer of pseudomorphic Co on Rh(111)", "series": ["Adatoms on one layer of pseudomorphic Co on Rh(111), in which the adatom changes", "Rh adatoms on Rh(111), with a pseudomorphic cap beneath them, in which the cap changes"], "substrate": "The cell has Co₁₆Rh₄₈ and one adatom, in 10.69 × 10.69 Å at 60°, and is 22.1 Å high. It was cut from the fcc crystal (a = 3.780 Å in PBEsol), with close-packed rows along x, and its lowest 32 atoms are held. The added element's arrangement is a chosen model, begun on the sites that continue the metal's own stacking, and wasn't compared with others, such as mixed, clustered or misfitted ones. In PBEsol the slab's moments of over 0.3 μB are all parallel. The clean slab was relaxed in each semilocal method, also from one random shake, which found nothing lower by over 0.02 eV. No other reconstruction was tried, whatever the real face does.", "method": {"PBEsol": "Plane-wave PAW in the DFT code, with a cutoff of 420 eV (the middle of a smooth one), 3 × 3 k-points centred on Γ, Gaussian smearing of 0.15 eV extrapolated to zero, and a dipole correction. Spin is collinear, with a free moment. Each site and saddle is converged to 0.03 eV/Å on DFT's own forces, and each saddle's DFT curvature along its path is negative or nearly zero, unless a doubt says otherwise. Forces had an SCF tolerance of 1e-6 eV an atom, which is looser than the default. Each energy had the default, and the program's search for lower electronic states. In a magnetic slab that search keeps the order of the slab's moments.", "r²SCAN+rVV10": "Converged in the same way at its own lattice constant (+0.2%), with a cutoff of 510 eV. PBEsol's points didn't give its barriers, so it had a search of its own, from those paths.", "RPBE": "Converged in the same way at its own lattice constant (+1.9%), with a cutoff of 420 eV. Its points began at PBEsol's, and it had no search of its own for other sites or paths.", "search": "The learned potential PET-OMat-S v1.0.0, corrected to this case's 35 PBEsol points, proposed the structures. From 6 unlike places it found 2 sites and traced 2 paths between sites, and 2 exchanges with one surface atom, of which DFT followed the lowest if it came within about 0.6 eV of the hops. Every energy here is DFT's, but which sites a saddle joins, and the stability of each point in other directions, rest on that corrected potential.", "left_out": "The energies have no zero-point or thermal part, and no spin–orbit coupling. The cell is neutral, and the surface has no defects but those named."}, "known_errors": ["No measurement on a strained, capped, alloyed or partly covered metal was compared. Against 87 measured barriers on flat faces, mostly of metals, r²SCAN+rVV10's median error is 26% (0.08 eV), more often too high than too low, which misses our mark of 20%. Between cases that share an adatom or a substrate and differ by over 0.1 eV, it has the right order in 169 of 186 pairs, with a mean error of 47% of the mean difference. The measurements have errors too, and those of different laboratories sometimes differ severalfold. On the 67 that all three have, the median errors are 25% in r²SCAN+rVV10, 26% in PBEsol and 19% in RPBE.", "Against 26 measured adsorption energies of metal atoms, nearly all on metals, r²SCAN+rVV10's median error is 26% (0.53 eV; always guessing the measured median gives 15%), and it binds too strongly in 21. That misses our mark of 10%.", "A harder search from other starts, begun on another potential, was made for 24 random cases of this sort. It changed none of 31 barriers by over 0.03 eV, and 2 more had a value in only one of the searches. Rearranged structures are only met by chance, and it met one over 0.1 eV below the usual search's lowest in 1 of those cases. In one its lowest site was 1.6 eV (20%) higher.", "In 15 random cases on flat metals, two more layers with a finer k-mesh and more vacuum changed barriers by a mean of 0.01 eV (2% of their mean size) and at most 0.03 eV, and adsorption energies by a mean of 0.04 eV (1% or less of their mean size) and at most 0.14 eV. In 1 case the larger cell gave no barrier. In one more the two cells' lowest sites were unlike structures, 2.8 eV apart.", "In 11 random cases on flat metals, a wider cell changed barriers by a mean of 0.01 eV (3% of their mean size) and at most 0.07 eV, and adsorption energies by a mean of 0.04 eV (1% of their mean size) and at most 0.11 eV. In one more the two cells' lowest sites were unlike structures, 1.1 eV apart."], "meanings": "An adsorption energy is from the clean slab and the free atom, and is negative where the atom binds. A barrier for hopping is the highest saddle on the lowest route that was found from the adatom's lowest site to a copy of it, less that site's energy. A structure counts as rearranged, and not as a site, if an atom of the slab has left its place, or if the adatom lies over 2 Å below where it would touch the slab from above (by covalent radii). In an exchange the adatom takes a surface atom's place, and that atom becomes the adatom. Its barrier also counts from the lowest site.", "doubts": ["Some of these results are doubtful; see the notes after them."], "energies_eV": {"barrier for hopping, in the easiest direction": {"PBEsol": 0.267, "r²SCAN+rVV10": 0.176, "RPBE": 0.029}, "barrier for exchange with a surface atom": {"PBEsol": 0.618, "RPBE": 0.697}, "adsorption energy": {"PBEsol": -6.013, "r²SCAN+rVV10": -5.232, "RPBE": -4.418}}, "not_found": ["r²SCAN+rVV10 has no barrier for exchange with a surface atom, as it didn't converge on a saddle at the top of the path."], "agreement_between_methods": ["The barrier for hopping spans 0.238 eV among these 3 methods, or 151% of their mean size.", "The adsorption energy spans 1.595 eV among these 3 methods, or 31% of their mean size.", "Of the easiest hop and exchange, the easiest hop is lower in PBEsol and RPBE.", "They agree on the sign of each energy that more than one of them gives."], "rates_per_second": {"about": "At 25, 100, 250 and 400 °C, for crossing one copy of that saddle from the site that its barrier counts from, by transition-state theory with no tunnelling or recrossing. Every method takes PBEsol's prefactors, which treat the adatom alone, on a held slab, as a quantum harmonic oscillator. The prefactors haven't been checked against measurements, and an error of 0.1 eV in a barrier changes a rate 49-fold at 25 °C and 5.6-fold at 400 °C.", "hopping, in the easiest direction": {"prefactor": "3.8e12, 3.8e12, 3.8e12, 3.8e12 (from vibrations of 3.9, 4.8 and 4.8 THz at the site, and 4.4 and 5.4 THz across the saddle)", "note": "The barrier is under 3 kT from 25 °C in RPBE. The motion is then no longer by separate hops, and the rate is only a scale.", "PBEsol": "1.2e8, 9.4e8, 1.0e10, 3.8e10", "r²SCAN+rVV10": "4.1e9, 1.6e10, 7.6e10, 1.8e11", "RPBE": "1.2e12, 1.5e12, 2.0e12, 2.3e12", "fastest_over_slowest": "1.1e4, 1.6e3, 2.0e2, 61"}, "exchange with a surface atom": {"prefactor": "3.8e12, 3.8e12, 3.8e12, 3.8e12 (assumed to be that for hopping in the easiest direction, so these rates may be tenfold off or more)", "PBEsol": "1.4e2, 1.7e4, 4.2e6, 8.9e7", "RPBE": "6.3e0, 1.5e3, 7.3e5, 2.3e7", "fastest_over_slowest": "22, 12, 5.8, 3.9"}}, "routes_in_PBEsol": {"barrier for hopping, in the easiest direction": "Routes of this height span the whole plane. On the corrected potential one of them has 2 moves, of 1.7 and 1.7 Å, and advances by (1.3, -2.3) Å.", "barrier for exchange with a surface atom": "On the corrected potential the Co atom that is pushed out ends 3.1 Å from where the adatom was."}, "sites_and_saddles_in_PBEsol": {"lowest site": {"place": "an hcp hollow (above an atom of the second layer)", "nearest_neighbours_A": "3 Co at 2.27, 1 Rh at 2.77", "height_over_the_clean_slab's_outermost_atom_A": 0.86, "most_displaced_atom_of_the_slab": "Co, by 0.57 Å", "adatom's_Bader_charge_e": -0.29, "adatom's_Hirshfeld_moment_muB_along_the_top_layer's": 0.76, "change_in_the_work_function_eV": 0.05, "atoms_around_the_adatom_A": "Rh 0.00 0.00 0.00; Co 1.83 1.06 -0.84; Co -1.83 1.06 -0.84; Co 0.00 -2.11 -0.84; Rh 0.00 0.00 -2.77; Co 0.00 3.07 -0.85; Co 2.66 -1.54 -0.85; Co -2.66 -1.54 -0.85; Rh 1.33 2.33 -2.86; Rh -1.33 2.33 -2.86; Rh 2.68 -0.02 -2.86; Rh 1.35 -2.31 -2.86; Rh -2.68 -0.02 -2.86; Rh -1.35 -2.31 -2.86"}, "saddle of the hop": {"energy_over_the_lowest_site_eV": 0.267, "place": "a bridge", "nearest_neighbours_A": "2 Co at 2.26, 1 Co at 2.58", "height_over_the_clean_slab's_outermost_atom_A": 1.52, "most_displaced_atom_of_the_slab": "Co, by 0.34 Å", "adatom's_Bader_charge_e": -0.31, "adatom's_Hirshfeld_moment_muB_along_the_top_layer's": 1.26, "adatom's_rough_share_of_the_motion_along_the_path": 0.83, "atoms_around_the_adatom_A": "Rh 0.00 0.00 0.00; Co 0.74 1.50 -1.52; Co -0.93 -1.39 -1.52; Co 1.86 -1.07 -1.44; Co -2.03 1.17 -1.45; Rh -0.77 0.44 -3.47; Co 3.26 1.25 -1.51; Co 0.55 -3.45 -1.51; Co -0.77 3.58 -1.52; Co -3.48 -1.12 -1.52; Rh 1.89 0.46 -3.51; Rh 0.55 -1.86 -3.51"}, "saddle of the exchange": {"energy_over_the_lowest_site_eV": 0.618, "nearest_neighbours_A": "1 Co at 2.28, 1 Co at 2.36, 1 Co at 2.43, 1 Rh at 2.53", "height_over_the_clean_slab's_outermost_atom_A": 0.36, "most_displaced_atom_of_the_slab": "Co, by 1.57 Å, with its neighbours 1 Co at 2.15, 1 Rh at 2.28, 1 Rh at 2.35, 1 Co at 2.35, 1 Co at 2.58, 1 Rh at 2.61 Å", "adatom's_Bader_charge_e": -0.31, "adatom's_Hirshfeld_moment_muB_along_the_top_layer's": 0.55, "change_in_the_work_function_eV": 0.17, "adatom's_rough_share_of_the_motion_along_the_path": 0.28, "atoms_around_the_adatom_A": "Rh 0.00 0.00 0.00; Co 0.71 -2.13 -0.36; Co -1.57 1.73 -0.32; Co 1.62 1.77 -0.36; Rh 0.15 0.87 -2.37; Co -2.63 -0.66 -0.33; Co 2.81 -0.64 -0.36; Rh -1.18 -1.44 -2.26; Rh 1.53 -1.43 -2.45; Co -1.41 -3.13 -0.29; Rh -2.54 0.86 -2.38; Rh 2.80 0.86 -2.38; Co 0.33 4.02 -0.36; Rh -1.17 3.17 -2.40"}, "end of the exchange": {"nearest_neighbours_A": "1 Co at 2.45, 2 Rh at 2.64, 1 Rh at 2.65, 2 Co at 2.67, 2 Co at 2.72, 2 Co at 2.89", "height_over_the_clean_slab's_outermost_atom_A": 0.15, "most_displaced_atom_of_the_slab": "Co, by 2.53 Å, with its neighbours 2 Co at 2.18, 1 Rh at 2.45 Å", "place": "in the place of the atom that it pushed out", "adatom's_Bader_charge_e": -0.32, "adatom's_Hirshfeld_moment_muB_along_the_top_layer's": 0.66, "change_in_the_work_function_eV": -0.19, "atoms_around_the_adatom_A": "Rh 0.00 0.00 0.00; Co 1.79 -1.03 1.33; Rh -1.33 -0.78 -2.14; Rh 0.01 1.54 -2.14; Rh 1.36 -0.78 -2.13; Co -2.66 -0.01 -0.14; Co -1.32 2.31 -0.14; Co -1.35 -2.35 -0.14; Co 1.36 2.35 -0.14; Co 2.88 0.16 -0.14; Co 1.30 -2.57 -0.14; Rh -2.66 1.54 -2.14; Rh -0.01 -3.09 -2.16; Rh 2.67 1.56 -2.16"}, "other site 1": {"energy_over_the_lowest_site_eV": 0.194, "place": "an fcc hollow (above no atom of the second layer)", "nearest_neighbours_A": "3 Co at 2.30", "height_over_the_clean_slab's_outermost_atom_A": 1.47, "most_displaced_atom_of_the_slab": "Co, by 0.26 Å", "adatom's_Bader_charge_e": -0.28, "adatom's_Hirshfeld_moment_muB_along_the_top_layer's": 1.1, "change_in_the_work_function_eV": -0.12, "atoms_around_the_adatom_A": "Rh 0.00 0.00 0.00; Co 1.56 -0.90 -1.44; Co 0.00 1.80 -1.44; Co -1.56 -0.90 -1.44; Co 2.68 1.55 -1.45; Co 0.00 -3.10 -1.45; Co -2.68 1.55 -1.45; Rh 1.33 0.77 -3.43; Rh 0.00 -1.53 -3.43; Rh -1.33 0.77 -3.43"}}, "in_the_other_searches": {"r²SCAN+rVV10": {"lowest site": {"place": "an hcp hollow (above an atom of the second layer)", "nearest_neighbours_A": "3 Co at 2.31, 1 Rh at 2.89", "size_of_the_adatom's_moment_muB": 1.17}, "saddle of the easiest hop": {"place": "an fcc hollow (above no atom of the second layer)", "nearest_neighbours_A": "1 Co at 2.30, 1 Co at 2.34, 1 Co at 2.37", "size_of_the_adatom's_moment_muB": 1.29}}}, "clean_surface": {"work_function_eV": {"PBEsol": 4.93, "r²SCAN+rVV10": 4.7, "RPBE": 4.53}, "top_layer's_d_band_centre_from_the_Fermi_level_eV": {"PBEsol": {"Co": -1.33}}, "largest_Hirshfeld_moment_of_an_atom_muB": {"PBEsol": 1.87, "r²SCAN+rVV10": 2.09, "RPBE": 1.96}}, "free_atom": {"moment_muB": {"PBEsol": 3.0, "r²SCAN+rVV10": 3.0, "RPBE": 3.0}}, "notes_on_the_results": {"doubts": ["PBEsol converged on a lower minimum than the one given, which the search's last paths don't include, so it may have missed a lower site.", "At the lowest site the atom lies at least partly within the top layer, so it is no ordinary adatom, and a hop's barrier includes its climb out."]}, "run_times": ["r²SCAN+rVV10 relaxation of a bulk metal in the DFT code (1 atoms): 9 s on 8 vCPUs (AMD EPYC).", "r²SCAN+rVV10 relaxation of a clean slab (64 atoms): 2,576 s on 16 vCPUs (AMD EPYC).", "PBEsol relaxation of a bulk metal in the DFT code (1 atoms): 8 s on 8 vCPUs (AMD EPYC).", "PBEsol relaxation of a clean slab, 2 runs (64 atoms): 68 to 389 s each on 16 vCPUs (AMD EPYC).", "search for sites and paths on the learned potential PET-OMat-S v1.0.0 (65 atoms): 100 s on 8 vCPUs (AMD EPYC).", "PBEsol single points that steer the search in the DFT code, 6 runs (65 atoms): 138 to 285 s each on 16 vCPUs (AMD EPYC).", "search for sites and paths on the learned potential PET-OMat-S v1.0.0, corrected to the DFT points so far, 14 runs (65 atoms): 182 to 1,005 s each on 8 vCPUs (AMD EPYC, Intel Xeon).", "PBEsol points that settle a minimum, and its search for lower states, in the DFT code, 4 runs (65 atoms): 285 to 396 s each on 16 vCPUs (AMD EPYC).", "PBEsol points that settle a saddle, and its search for lower states, in the DFT code, 4 runs (65 atoms): 347 to 656 s each on 16 vCPUs (AMD EPYC, Intel Xeon).", "PBEsol single point of a clean slab, with the search for lower states, in the DFT code (64 atoms): 314 s on 16 vCPUs (AMD EPYC).", "PBEsol states of a free atom in the DFT code (1 atoms): 15 s on 8 vCPUs (AMD EPYC).", "PBEsol single points for the adatom's vibrations in the DFT code, 2 runs (65 atoms): 273 to 363 s each on 16 vCPUs (AMD EPYC).", "r²SCAN+rVV10 single point of a clean slab, with the search for lower states, in the DFT code (64 atoms): 1,077 s on 16 vCPUs (AMD EPYC).", "r²SCAN+rVV10 states of a free atom in the DFT code (1 atoms): 51 s on 8 vCPUs (AMD EPYC).", "r²SCAN+rVV10 points that settle a minimum, and its search for lower states, in the DFT code, 7 runs (65 atoms): 1,489 to 5,035 s each on 16 vCPUs (AMD EPYC).", "r²SCAN+rVV10 points that settle a saddle, and its search for lower states, in the DFT code, 31 runs (65 atoms): 1,160 to 15,676 s each on 16 vCPUs (AMD EPYC, AMD EPYC 9755, Intel Xeon).", "r²SCAN+rVV10 single points that steer the search in the DFT code, 16 runs (65 atoms): 381 to 1,753 s each on 16 vCPUs (AMD EPYC, AMD EPYC 9755, Intel Xeon, Intel Xeon 6975P-C).", "search for sites and paths on the learned potential PET-OMat-S v1.0.0, corrected to the DFT points so far, 4 runs (65 atoms): 368 to 489 s each on 16 vCPUs (AMD EPYC, Intel Xeon).", "RPBE relaxation of a bulk metal in the DFT code (1 atoms): 8 s on 8 vCPUs (AMD EPYC).", "RPBE relaxation of a clean slab, 2 runs (64 atoms): 121 to 280 s each on 16 vCPUs (AMD EPYC, Intel Xeon).", "RPBE single point of a clean slab, with the search for lower states, in the DFT code (64 atoms): 278 s on 16 vCPUs (AMD EPYC).", "RPBE states of a free atom in the DFT code (1 atoms): 13 s on 8 vCPUs (AMD EPYC).", "RPBE points that settle a minimum, and its search for lower states, in the DFT code, 2 runs (65 atoms): 359 to 396 s each on 16 vCPUs (AMD EPYC).", "RPBE points that settle a saddle, and its search for lower states, in the DFT code, 2 runs (65 atoms): 378 to 456 s each on 16 vCPUs (AMD EPYC)."]}